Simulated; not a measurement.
{"formula": "MgCd4S5", "space_group": "I-4", "property": "second-order optical susceptibility", "method": {"name": "r²SCAN perturbation theory to third order, for the electrons at low frequency with the ions held, on the structure from r²SCAN+rVV10", "program": "The DFT code, with our own scripts for the figures over directions", "known_error": "In our tests on 17 crystals with gaps over 1.5 eV in r²SCAN, a main entry was typically 15% from the one measured with infrared light and at worst 3 times it, in NaNO₂, and small entries were far rougher."}, "notes": ["The response has local fields but no excitons, and keeps r²SCAN's own gap, which is about 2.0 eV on its k-mesh, though a mesh can miss the band edges.", "d is half of χ⁽²⁾, in Voigt's notation with x, y and z along a, b and c. Symmetry, and Kleinman's at low frequency, gives the entries that aren't listed, and all change sign in the inverted crystal.", "A powder's d is Kurtz and Perry's root mean square over orientations, which ignores phase matching. The largest d is a size, without its sign.", "Miller's ratio is the powder's d over the cube of the mean linear susceptibility.", "The remaining notes are on the crystal's structure and ground state.", "The gap in r²SCAN+rVV10 is typically 20 to 30% too narrow, by our tests."], "values": {"powder_d_pm_per_V": 8.9, "largest_d_with_pump_and_harmonic_polarised_alike_pm_per_V": 12.2, "light_polarised_for_that_d": "at θ = 55° from z and φ = 27° from x", "d_pm_per_V": {"d14": 8.46, "d31": 6.26}, "refractive_indices_for_light_polarised": {"across c": 2.244, "along c": 2.244}, "miller_ratio_pm_per_V": 0.135}, "structure": {"cell": {"a": 9.181, "c": 5.81}, "sites": [["Mg", "2a", 0, 0, 0], ["Cd", "8g", 0.1005, 0.2981, 0.5008], ["S", "2c", 0, 0.5, 0.25], ["S", "8g", 0.0966, 0.8053, 0.7585]], "relaxed_in": "r²SCAN+rVV10", "starting_structure": "a calculated one, made by putting other elements into a structure from the Materials Project or the Crystallography Open Database and relaxing it with the learned potential PET-OMat"}, "ground_state": {"method": "r²SCAN+rVV10", "program": "dft", "energy_above_hull_meV_per_atom": 14, "magnetic_order": "none"}, "run_times": {"this_property": ["r²SCAN DFPT Raman tensors and χ⁽²⁾ with their ground state (10 atoms, 4×4×4 k-mesh, 7×7×7 k-mesh for the density and further k-points of its own for the field's response): 5.0 min on 16 vCPUs (AMD EPYC)."]}}